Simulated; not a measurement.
{"formula": "Pd4SiP", "space_group": "Pnma", "property": "relaxed structure and formation energy", "method": {"name": "r²SCAN", "program": "dft", "known_error": "On alloys and other crystals with few anions or none in our tests, it missed measured formation enthalpies by 0.05 eV per atom and volumes by 1.5% on average. Its competing phases and elements may have used any of our builds. Put on one zero, their energies agreed within 0.13 meV per atom in nine of ten, but about one magnetic run in fifty ended in another state."}, "notes": ["A learned potential took the relaxation's first steps, and DFT finished it. No distortion of lower symmetry was looked for, except any that an order of spins or orbitals brings, so the crystal may be unstable against one.", "The hull is built from a list of measured and predicted phases of these elements, in the same method. Most of those were relaxed by a learned potential and then loosely by DFT, which in a few left the potential's cell as it was.", "In our tests the cohesive energies of 22 transition metals missed by 0.4 eV per atom on average, and a compound carries its elements' errors in proportion.", "The states at the Fermi level are averaged over about 0.1 eV.", "A label such as Pd1 counts that element's sites, in the structure's order.", "The formation energy is relative to fcc Pd (ferromagnetic in r²SCAN, unlike the real metal; the moments lower that metal by about 10 meV per Pd atom), diamond Si and black P (measured enthalpies usually start from red P or else from white P, which lies higher).", "Our list of phases has no other structure of this formula, so none was compared."], "values": {"formation_energy_eV_per_atom": -0.59, "energy_above_hull_meV_per_atom": 10, "cohesive_energy_eV_per_atom": 4.67, "band_gap_eV": 0.0, "states_at_fermi_level_per_eV_per_atom": 0.35, "unenhanced_sommerfeld_coefficient_mJ_per_K2_per_mol_of_atoms": 0.83, "density_g_per_cm3": 9.38, "volume_Å3_per_atom": 14.31, "magnetic_order": "none", "dimensions_of_bonding": 3, "is_polar": false, "nearest_neighbours_Å": {"Pd–P": 2.32, "Pd–Si": 2.47}, "neighbours": {"Pd1": "1 P at 2.32 Å, 3 Si (2 at 2.48 and 1 at 2.53 Å) and 8 Pd at 2.85 to 2.98 Å", "Pd2": "4 P (2 at 2.52 and 2 at 2.72 Å), 1 Si at 2.59 Å and 6 Pd (4 at 2.85 and 2 at 2.86 Å)", "Pd3": "2 P at 2.36 and 2.40 Å, 2 Si at 2.50 Å and 8 Pd at 2.85 to 3.07 Å", "Pd4": "3 Si (2 at 2.47 and 1 at 2.48 Å), 8 Pd at 2.86 to 3.07 Å and 2 P at 2.99 Å", "Si": "9 Pd at 2.47 to 2.59 Å [tricapped trigonal prism]", "P": "9 Pd at 2.32 to 2.99 Å"}, "shortest_distances_of_other_pairs_Å": {"Si–Si": 3.56}, "lowest_mixture_of_other_formulas": [{"formula": "Pd6Si2P", "space_group": "P-6", "share_of_atoms": 0.75, "formation_energy_eV_per_atom": -0.631, "structure_is_from": "our own calculations"}, {"formula": "Pd3P", "space_group": "Pnma", "share_of_atoms": 0.2, "formation_energy_eV_per_atom": -0.509, "structure_is_from": "the Materials Project"}, {"formula": "PdP2", "space_group": "C2/c", "share_of_atoms": 0.05, "formation_energy_eV_per_atom": -0.497, "structure_is_from": "the Materials Project"}], "energy_above_that_mixture_meV_per_atom": 10}, "structure": {"cell": {"a": 6.393, "b": 3.557, "c": 15.1}, "sites": [["Pd", "4c", 0.0134, 0.25, 0.0733], ["Pd", "4c", 0.0825, 0.25, 0.7849], ["Pd", "4c", 0.0948, 0.25, 0.3425], ["Pd", "4c", 0.1401, 0.25, 0.5447], ["Si", "4c", 0.2542, 0.25, 0.94], ["P", "4c", 0.2361, 0.25, 0.1951]], "relaxed_in": "r²SCAN", "before_relaxation": {"source": "a guess, made by putting other elements into another crystal's structure, and relaxing or resizing it with learned potentials", "space_group": "Pnma", "cell": {"a": 6.395, "b": 3.632, "c": 14.865}, "sites": [["Pd", "4c", 0.0113, 0.25, 0.0746], ["Pd", "4c", 0.0923, 0.25, 0.7811], ["Pd", "4c", 0.0969, 0.25, 0.3453], ["Pd", "4c", 0.1419, 0.25, 0.5456], ["Si", "4c", 0.2529, 0.25, 0.9403], ["P", "4c", 0.2396, 0.25, 0.1959]]}}, "notes_on_the_results": {"notes": ["Through its 1 P, Pd1 shares corners with 8 Pd (Pd–P–Pd 64 to 135°). Through its 4 P, Pd2 shares edges with 8 Pd, and corners with 16 Pd (Pd–P–Pd 68 to 139°). Through their 2 P, Pd3 and Pd4 each share edges with 2 Pd, and corners with 12 Pd (Pd–P–Pd 64 to 143°). That count leaves out Si.", "The relaxed crystal is itself among the listed phases, one built by analogy with a form of Pd₄GaSi.", "No lower state came from starting with parallel spins."]}, "run_times": {"relaxation_and_ground_state": ["The learned potential PET-MAD, first guess at the structure, which DFT may not use (24 atoms): 10 s on 4 vCPUs (Intel Xeon).", "r²SCAN single point, 2 runs (24 atoms): 31 s (100 k-points, light settings) and 43 s (30 k-points, spin-polarised) on 4 vCPUs (Intel Xeon).", "r²SCAN single point, 3 runs (24 atoms): from 27 s (100 k-points, spin-polarised, light settings) to 36 s (294 k-points) on 16 vCPUs (Intel Xeon), summing to 93 s.", "r²SCAN relaxation, 2 runs (24 atoms): 20 s (112 k-points, 6 steps) and 59 s (294 k-points, 5 steps) on 16 vCPUs (Intel Xeon).", "r²SCAN single point with band energies (24 atoms, 140 k-points, bands at 149 k-points): 63 s on 16 vCPUs (Intel Xeon).", "Together these used 68 vCPU-minutes."]}}